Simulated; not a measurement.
{"formula": "Na3Ni3IO8", "space_group": "R-3m", "property": "refractive index and optical absorption", "method": {"name": "r²SCAN+U by independent particles, moved to HSE06's gap, without excitons, local fields, phonons or spin–orbit coupling", "program": "dft", "known_error": "We have no test on magnets, and in our tests on 54 other crystals with direct gaps over 1.2 eV, it missed the refractive index measured below the gap by 3% on average."}, "notes": ["In a magnet one shift for all transitions is crude, and those within an ion's own shell, which colour many such crystals, are missing. If p, d or f levels of I form a band edge, spin–orbit coupling mixes them, which can brighten a weak or forbidden transition, though not one that parity forbids, and can shrink the spread between polarisations.", "The onsets share the error of HSE06's gap. In our tests on 44 magnetic insulators of 3d metals, HSE06 missed the measured gap, mostly an edge of absorption, by 0.7 eV on average, and was usually too wide.", "The remaining notes are on the crystal's structure and ground state.", "In our tests on oxides of divalent Mn or Ni, the gap in r²SCAN with a U was mostly too narrow, by up to 1.8 eV.", "r²SCAN+U can choose the wrong magnetic order, or give one to a crystal that really has none."], "caution": "The crystal's structure or ground state is in some doubt; see the notes after the results.", "values": {"refractive_index_at_long_wavelengths": 1.83, "electronic_permittivity": 3.35, "refractive_index_at_589_nm": 1.87, "refractive_index_at_589_nm_by_polarisation": {"across c": 1.91, "along c": 1.79}, "birefringence_at_long_wavelengths": 0.1, "birefringence_at_589_nm": 0.116, "abbe_number": null, "onset_of_direct_absorption_at_1_per_μm_eV": 3.36, "onset_above_band_gap_eV": 0.91, "onset_of_direct_absorption_at_10_per_μm_eV": 5.19, "direct_absorption_at_589_nm_per_μm": 0, "efficiency_of_an_ideal_solar_cell_0.5_μm_thick_by_direct_absorption_percent": 3.4}, "structure": {"cell": {"a": 6.113, "c": 16.245}, "sites": [["Na", "9d", 0.5, 0, 0.5], ["Ni", "9e", 0.5, 0, 0], ["I", "3a", 0, 0, 0], ["O", "6c", 0, 0, 0.2705], ["O", "18h", 0.1477, 0.8523, 0.0657]], "relaxed_in": "r²SCAN+U (U = 2.4 eV on Ni)", "starting_structure": "a calculated one from the Alexandria database"}, "ground_state": {"method": "r²SCAN+U", "program": "dft", "energy_above_hull_meV_per_atom": 30, "magnetic_order": "ferromagnetic", "kind_of_order_is_decided_in_this_method": false}, "notes_on_the_results": {"notes": ["Every transition is moved up by 1.08 eV, which makes the least direct gap 2.46 eV, as in HSE06. That is also its band gap, to within 0.02 eV.", "The transition across r²SCAN+U's least direct gap, at Γ, is forbidden or nearly so: its Kane energy 2|p|²/m is under 0.01 eV. The first transition at that point whose mean Kane energy is 1 eV or more lies 1.48 eV higher.", "Direct absorption that is under 1 per μm, but can still matter in a thick piece, begins at the least direct gap of 2.46 eV.", "Some polarisation reaches 1 per μm at 3.23 eV, and at 3.69 eV all of them do, a spread of 0.45 eV. By axis, it is first reached at 3.23 eV across c and 3.69 eV along c. In between, the strongest absorption falls back to 2.0 per μm, at 3.66 eV.", "Up to 9 eV, the mean ε₂, smoothed by 0.1 eV, has peaks of 0.49 at 4.2 eV, 2.1 at 5.8 eV, 3.1 at 7.4 eV and 3.3 at 8.6 eV.", "The mean index rises by 0.0364 from 656 to 486 nm, for an Abbe number of 23.9, which doesn't count, since the crystal absorbs at or near those wavelengths.", "Sunlight (AM1.5G) offers 6.8 mA/cm² above the band gap of 2.45 eV, of which a film 500 nm thick on a mirror, with no reflection at its front, absorbs 1.8. With only the radiative loss of a perfect absorber with that gap, a film's efficiency would be 3.4%.", "The remaining notes are on the crystal's structure and ground state.", "The magnetic order is undecided, since the lowest states are too close to rank with confidence."]}, "run_times": {"this_property": ["HSE06 single point with band energies (15 atoms, 50 k-points, bands at 3 k-points, spin-polarised): 61 s on 16 vCPUs (Intel Xeon).", "r²SCAN+U single point with independent-particle optics (15 atoms, 6×6×6 k-mesh, 132 bands, k·p interpolation between the k-points, spin-polarised): 2.5 min on 4 vCPUs (AMD EPYC).", "r²SCAN+U single point with independent-particle optics (15 atoms, 6×6×6 k-mesh, 1 k-point for the optics, 35 empty bands, spin-polarised): 97 s on 4 vCPUs (Intel Xeon).", "Together these used 33 vCPU-minutes."]}}